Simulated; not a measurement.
{"material": "amorphous SiO₂/largely crystalline HfO₂ with an oxide layer of 50% Mg and 50% Po, at 10.9×10¹⁴ cations/cm²", "family": "thinner and thicker dipole layers between amorphous silica and largely crystalline hafnia", "design": {"dopant": "Mg", "codopant": "Po", "share": 50, "cations": 12}, "added_cations_1e14_per_cm2": {"Mg": 5.44, "Po": 5.44}, "method": "Learned potentials made this structure. NEP89 quenched the two films, and PET-MAD relaxed them, and then, with every mass set to 25 u, melted the middle of the stack at 5000 K, held it at 3200 K for 4.5 ps, cooled it to 1400 K in 9 ps and then to 100 K, and relaxed it. r²SCAN at 500 eV (PAW, Γ point, dipole correction) then relaxed it for up to 12 steps, towards 0.12 eV/Å. Atoms tagged 0 stayed where the potentials put them, and those tagged 2 moved as one body. The undoped stacks' and crystalline oxides' values were calculated beforehand in the DFT code, with the same PAW files. A threshold shift is the vacuum step of a blank, which is the same stack with a layer of HfO₂, less this stack's. The blank's layer has as many cations as this one. What HSE06 adds to the blank is taken from a blank with eight. No cell was tested for whether bonds still join the silica to the hafnia.", "check_against_measurements": "At this dose the method failed its check. With La, Al and Y, mean shifts from the blank were 0.37 V off, where predicting no shift gives 0.29, though the three came out in the measured order. From the stack with no layer, which wasn't the check's zero, they were 0.20 V off. The measured values were interpolated or scaled from other doses, and the other elements and quantities are unchecked at this one. Measured with Mg alone, in other stacks: −0.2 V (Ritzenthaler et al., ICICDT 2015) and −0.5 V (Sato et al., VLSI Symposium 2008), both at unknown doses. No measured shift was compared for Po.", "limits": "There is no silicon channel, gate metal or fixed charge, and the layer was put at the interface by hand. The potentials have no explicit long-range electrostatics. PET-MAD's energies favour large dipoles more than r²SCAN's do, so it probably exaggerates differences between layers. The slab's free faces can set its gap. The melt's height is fixed by an assumed volume for each oxide, which the added thickness mostly repeats.", "note": "This is one small glass. Its step scatters from glass to glass by 0.6 to 1.2 V, depending on the layer, so only the mean of many is a prediction. A state's shares are as the DFT code divides it among the atoms, and another division would give other shares.", "zero_of_the_shifts": "The blank only adds HfO₂ to HfO₂, which should shift nothing, yet its vacuum step lies 0.41 ± 0.05 V from that of the stack with no layer, for an unknown cause. So the zero of these shifts is unsure by about that much, and those from the blank were mostly more negative than the measured ones.", "threshold_shift_of_all_cells_V": {"mean": -0.661, "standard_error": 0.072, "cells": 127, "mean_from_the_stack_with_no_layer": -0.252}, "r2SCAN": {"vacuum_step_hafnia_less_silica_eV": -0.253, "slab_gap_eV": 3.326, "highest_filled_state_shares": {"O": 0.95, "Si": 0.0, "Hf": 0.04, "Mg": 0.01, "Po": 0.0}, "lowest_empty_state_shares": {"O": 0.47, "Si": 0.03, "Hf": 0.01, "Mg": 0.01, "Po": 0.47}, "threshold_shift_V": -0.832, "largest_force_left_eV_per_angstrom": 0.084, "dopants": {"Mg": {"effective_coordination_number": 4.42, "oxygen_bond_angstrom": 2.015, "share_of_its_oxygens_on_Si": 0.28, "share_of_its_oxygens_on_Hf": 0.56}, "Po": {"effective_coordination_number": 3.34, "oxygen_bond_angstrom": 2.055, "share_of_its_oxygens_on_Si": 0.26, "share_of_its_oxygens_on_Hf": 0.42}}, "Si_O_Si_bridges": 43, "oxygens_on_one_Si": 10, "O_O_bonds": 0}, "structure_from_the_learned_potentials": {"cell_angstrom": [10.5, 10.5, 30.0], "elements": "O O O Si O O Si O O Si Si Si O O Si Si O Si O Si O Si Si Si O O Si O Si O O O Si Si O O Si O O Si O O Si O O O O O O O O O O Si O Si Si O O Si O O O O O O O O Si O O O O O O O Hf Hf Hf Hf Hf Hf O Hf O Hf O O O O Hf O Hf O O O Hf O O Hf O O O O O O Hf Hf O O O O Hf Hf O O O O O O O O O O Hf O O O O O Hf Hf Hf Hf O Hf O Hf O O O O O Hf O O Mg O Po O Mg Po Mg Mg O Po O O O O Mg O Po Po O O Mg O O O Po O O O", "tags": "100100001000001110111101111100100010100001000010111100110001100001110101211222212111111212221122221122111111212121212111212221212211222212121221111111111111111111111111111111", "positions_angstrom": [[1.748, 6.535, 11.714], [1.394, 6.51, 7.52], [8.62, 4.161, 5.262], [0.98, 5.727, 10.549], [8.257, 10.079, 8.802], [5.277, 7.773, 5.734], [3.845, 8.242, 6.302], [9.301, 0.424, 6.7], [5.051, 8.321, 10.25], [4.896, 7.31, 9.013], [1.675, 0.043, 8.888], [8.517, 4.153, 8.39], [9.757, 8.275, 7.434], [2.667, 0.768, 7.851], [8.307, 10.085, 10.466], [6.869, 2.226, 11.224], [6.607, 5.837, 14.557], [6.628, 7.547, 6.588], [4.465, 5.799, 9.57], [4.304, 8.927, 13.883], [3.992, 2.849, 9.939], [7.26, 6.453, 13.219], [4.367, 3.67, 6.305], [6.082, 8.299, 11.514], [9.801, 10.285, 11.063], [10.405, 4.655, 11.165], [8.786, 4.568, 11.29], [2.897, 2.095, 12.801], [2.022, 5.938, 6.137], [6.277, 7.185, 8.155], [7.556, 8.727, 10.967], [3.202, 4.806, 6.17], [3.911, 0.792, 6.84], [8.727, 9.536, 7.351], [6.498, 2.528, 9.666], [3.847, 7.892, 7.906], [1.989, 7.105, 13.183], [3.892, 2.138, 5.882], [4.679, 3.568, 7.894], [0.535, 7.675, 8.24], [0.061, 2.708, 6.431], [0.575, 7.341, 13.952], [7.195, 4.681, 5.933], [7.486, 8.92, 6.52], [1.434, 8.998, 8.484], [0.747, 5.16, 5.42], [2.701, 6.079, 14.253], [3.81, 9.864, 6.059], [0.229, 6.871, 9.645], [7.335, 0.69, 11.18], [6.137, 6.771, 12.061], [4.124, 10.366, 14.602], [7.202, 4.192, 7.47], [10.064, 4.243, 6.082], [8.376, 5.544, 12.479], [3.68, 4.487, 10.225], [5.148, 2.332, 8.823], [7.341, 6.294, 5.871], [0.371, 0.977, 8.687], [4.176, 3.138, 12.816], [2.106, 0.161, 10.448], [2.702, 7.331, 5.548], [9.688, 4.899, 7.533], [8.979, 2.593, 8.507], [5.714, 4.137, 5.455], [2.107, 4.78, 9.854], [3.919, 4.454, 11.841], [8.242, 4.889, 9.793], [9.943, 1.676, 7.555], [7.842, 7.888, 13.695], [5.21, 1.019, 7.836], [5.452, 9.218, 12.714], [9.971, 0.87, 24.738], [4.734, 8.798, 19.301], [10.004, 0.58, 17.491], [1.222, 3.263, 22.722], [2.974, 4.68, 23.203], [1.222, 2.018, 24.31], [8.227, 7.262, 24.313], [8.522, 3.516, 20.459], [6.474, 4.681, 23.202], [4.61, 3.726, 20.515], [5.796, 2.102, 20.146], [8.429, 8.096, 20.621], [9.506, 4.177, 18.808], [5.001, 9.124, 17.306], [9.918, 9.773, 21.109], [8.233, 8.512, 22.73], [2.338, 1.472, 16.479], [1.223, 5.791, 22.923], [9.974, 9.926, 23.216], [1.225, 8.512, 22.73], [9.517, 0.55, 19.45], [8.069, 1.94, 19.034], [9.977, 8.558, 24.692], [2.973, 8.56, 24.686], [8.223, 2.015, 24.308], [2.971, 3.313, 24.678], [3.132, 9.648, 21.113], [6.489, 6.142, 18.887], [9.972, 3.311, 24.683], [4.722, 0.542, 22.919], [9.945, 2.034, 20.794], [3.378, 1.847, 20.726], [6.089, 7.386, 17.375], [0.998, 0.279, 13.364], [4.427, 7.58, 20.798], [6.27, 2.329, 18.153], [4.725, 5.795, 22.915], [3.049, 9.033, 17.149], [6.47, 3.312, 24.674], [0.822, 9.532, 15.694], [2.971, 9.928, 23.212], [4.792, 0.282, 20.271], [2.978, 6.118, 24.731], [6.627, 4.404, 21.027], [8.225, 0.538, 22.924], [10.061, 4.589, 21.18], [4.75, 7.855, 15.021], [1.214, 0.503, 19.532], [2.972, 0.872, 24.734], [10.293, 7.321, 20.716], [1.221, 0.54, 22.925], [4.72, 3.268, 22.719], [6.472, 9.929, 23.211], [8.993, 7.981, 15.995], [6.474, 6.118, 24.73], [6.556, 7.236, 20.675], [8.229, 3.263, 22.722], [8.225, 5.791, 22.919], [1.414, 10.333, 17.426], [1.504, 2.472, 20.682], [4.721, 2.018, 24.304], [4.726, 7.264, 24.309], [9.974, 6.116, 24.735], [9.974, 4.678, 23.207], [1.562, 3.299, 18.88], [1.225, 7.263, 24.314], [2.712, 4.367, 21.109], [6.476, 8.56, 24.683], [6.334, 9.981, 21.166], [4.724, 8.517, 22.727], [6.47, 0.872, 24.732], [1.223, 8.819, 20.467], [5.218, 0.49, 18.18], [2.949, 8.417, 13.114], [4.653, 5.528, 14.828], [8.346, 9.423, 19.119], [2.169, 6.971, 16.215], [5.631, 2.438, 12.25], [1.083, 5.793, 20.765], [6.55, 0.739, 14.694], [2.545, 0.972, 14.459], [6.946, 7.664, 15.548], [4.311, 3.25, 18.336], [9.355, 4.944, 17.021], [0.673, 8.686, 18.494], [4.427, 3.61, 14.326], [0.887, 5.566, 17.132], [2.471, 7.177, 20.516], [9.095, 1.654, 16.194], [8.193, 3.09, 11.647], [2.599, 3.482, 17.186], [9.784, 8.977, 14.376], [3.651, 5.703, 16.699], [8.584, 0.556, 14.608], [9.327, 8.288, 17.852], [7.034, 1.967, 16.277], [8.41, 6.796, 18.874], [4.671, 5.741, 19.813], [0.852, 1.241, 11.675], [6.525, 9.678, 15.961], [10.007, 3.323, 16.082], [6.856, 4.298, 18.169]]}, "structure_after_r2SCAN": {"cell_angstrom": [10.5, 10.5, 30.0], "elements": "O O O Si O O Si O O Si Si Si O O Si Si O Si O Si O Si Si Si O O Si O Si O O O Si Si O O Si O O Si O O Si O O O O O O O O O O Si O Si Si O O Si O O O O O O O O Si O O O O O O O Hf Hf Hf Hf Hf Hf O Hf O Hf O O O O Hf O Hf O O O Hf O O Hf O O O O O O Hf Hf O O O O Hf Hf O O O O O O O O O O Hf O O O O O Hf Hf Hf Hf O Hf O Hf O O O O O Hf O O Mg O Po O Mg Po Mg Mg O Po O O O O Mg O Po Po O O Mg O O O Po O O O", "tags": "100100001000001110111101111100100010100001000010111100110001100001110101211222212111111212221122221122111111212121212111212221212211222212121221111111111111111111111111111111", "positions_angstrom": [[1.886, 6.457, 11.631], [1.394, 6.51, 7.52], [8.62, 4.161, 5.262], [1.039, 5.689, 10.5], [8.257, 10.079, 8.802], [5.277, 7.773, 5.734], [3.845, 8.242, 6.302], [9.301, 0.424, 6.7], [5.091, 8.323, 10.238], [4.896, 7.31, 9.013], [1.675, 0.043, 8.888], [8.517, 4.153, 8.39], [9.757, 8.275, 7.434], [2.667, 0.768, 7.851], [8.318, 10.098, 10.453], [6.897, 2.22, 11.198], [6.701, 5.813, 14.485], [6.628, 7.547, 6.588], [4.471, 5.802, 9.55], [4.381, 8.884, 13.811], [4.004, 2.825, 9.933], [7.344, 6.411, 13.141], [4.367, 3.67, 6.305], [6.168, 8.244, 11.463], [9.807, 10.37, 11.034], [10.469, 4.597, 11.1], [8.854, 4.518, 11.257], [2.954, 2.126, 12.75], [2.022, 5.938, 6.137], [6.277, 7.185, 8.155], [7.628, 8.703, 10.92], [3.202, 4.806, 6.17], [3.911, 0.792, 6.84], [8.727, 9.536, 7.351], [6.512, 2.529, 9.645], [3.847, 7.892, 7.906], [2.101, 7.03, 13.114], [3.892, 2.138, 5.882], [4.679, 3.568, 7.894], [0.535, 7.675, 8.24], [0.061, 2.708, 6.431], [0.646, 7.262, 13.773], [7.195, 4.681, 5.933], [7.486, 8.92, 6.52], [1.434, 8.998, 8.484], [0.747, 5.16, 5.42], [2.805, 6.056, 14.212], [3.81, 9.864, 6.059], [0.257, 6.856, 9.643], [7.302, 0.663, 11.172], [6.238, 6.701, 11.956], [4.237, 10.34, 14.491], [7.202, 4.192, 7.47], [10.064, 4.243, 6.082], [8.467, 5.467, 12.462], [3.704, 4.476, 10.198], [5.148, 2.332, 8.823], [7.341, 6.294, 5.871], [0.371, 0.977, 8.687], [4.222, 3.172, 12.809], [2.115, 0.177, 10.439], [2.702, 7.331, 5.548], [9.688, 4.899, 7.533], [8.979, 2.593, 8.507], [5.714, 4.137, 5.455], [2.136, 4.726, 9.774], [3.971, 4.466, 11.803], [8.256, 4.889, 9.791], [9.943, 1.676, 7.555], [7.938, 7.849, 13.561], [5.21, 1.019, 7.836], [5.561, 9.152, 12.672], [10.113, 0.784, 24.475], [4.868, 8.706, 19.051], [10.134, 0.463, 17.239], [1.364, 3.177, 22.459], [3.117, 4.594, 22.94], [1.364, 1.932, 24.047], [8.37, 7.176, 24.05], [8.678, 3.394, 20.226], [6.616, 4.595, 22.94], [4.732, 3.639, 20.266], [5.907, 2.023, 19.867], [8.557, 7.987, 20.392], [9.591, 4.013, 18.53], [5.14, 9.016, 17.071], [10.052, 9.675, 20.846], [8.375, 8.426, 22.468], [2.466, 1.424, 16.301], [1.366, 5.705, 22.66], [10.117, 9.84, 22.953], [1.368, 8.426, 22.467], [9.614, 0.445, 19.194], [8.166, 1.819, 18.767], [10.12, 8.472, 24.429], [3.115, 8.474, 24.423], [8.365, 1.929, 24.045], [3.114, 3.227, 24.415], [3.272, 9.564, 20.849], [6.633, 6.004, 18.672], [10.114, 3.225, 24.42], [4.865, 0.456, 22.656], [10.086, 1.919, 20.532], [3.492, 1.762, 20.448], [6.25, 7.289, 17.184], [1.052, 0.282, 13.25], [4.58, 7.489, 20.557], [6.377, 2.245, 17.884], [4.867, 5.709, 22.652], [3.178, 8.962, 16.934], [6.613, 3.226, 24.411], [1.019, 9.482, 15.453], [3.114, 9.842, 22.949], [4.927, 0.195, 20.01], [3.12, 6.032, 24.468], [6.788, 4.316, 20.714], [8.368, 0.452, 22.661], [10.218, 4.483, 20.904], [4.828, 7.826, 14.956], [1.333, 0.357, 19.267], [3.115, 0.786, 24.471], [10.436, 7.227, 20.439], [1.363, 0.454, 22.662], [4.863, 3.182, 22.456], [6.615, 9.843, 22.948], [9.191, 7.893, 15.83], [6.617, 6.032, 24.467], [6.684, 7.142, 20.445], [8.371, 3.177, 22.459], [8.368, 5.705, 22.656], [1.558, 10.282, 17.229], [1.631, 2.408, 20.443], [4.864, 1.932, 24.041], [4.868, 7.178, 24.046], [10.116, 6.03, 24.472], [10.117, 4.592, 22.944], [1.671, 3.21, 18.619], [1.367, 7.177, 24.051], [2.827, 4.276, 20.834], [6.618, 8.474, 24.42], [6.478, 9.904, 20.892], [4.866, 8.431, 22.464], [6.613, 0.786, 24.469], [1.373, 8.719, 20.223], [5.338, 0.401, 17.902], [3.04, 8.366, 13.027], [4.745, 5.576, 14.861], [8.511, 9.283, 18.86], [2.209, 6.965, 16.175], [5.691, 2.475, 12.246], [1.23, 5.702, 20.499], [6.728, 0.598, 14.473], [2.623, 0.899, 14.338], [7.176, 7.611, 15.442], [4.417, 3.159, 18.07], [9.424, 4.828, 16.788], [0.903, 8.505, 18.193], [4.472, 3.659, 14.312], [0.917, 5.5, 16.937], [2.618, 7.086, 20.276], [9.204, 1.575, 15.984], [8.275, 3.024, 11.578], [2.722, 3.436, 16.963], [9.945, 8.921, 14.23], [3.681, 5.716, 16.694], [8.741, 0.476, 14.374], [9.536, 8.09, 17.69], [7.135, 1.867, 15.997], [8.551, 6.64, 18.658], [4.802, 5.64, 19.573], [0.869, 1.266, 11.615], [6.717, 9.589, 15.764], [10.05, 3.264, 15.769], [6.94, 4.215, 17.799]]}, "run_times": ["melt and quench of 2 cells with the learned potential PET-MAD, 64 runs (174 atoms): 2,159 to 5,844 s each on 4 vCPUs (AMD EPYC, Intel Xeon).", "r²SCAN relaxation, 128 runs (174 atoms): 508 to 2,954 s each on 16 vCPUs (AMD EPYC, Intel Xeon).", "HSE06 single point, 4 runs (174 atoms): 959 to 1,443 s each on 16 vCPUs (AMD EPYC)."]}